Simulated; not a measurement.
{"material": "amorphous Ge₂₀Sb₇S₅₀Te₂₃", "nominal_atomic_percent": {"Ge": 20.0, "S": 50.0, "Sb": 7.0, "Te": 23.0}, "how_its_cells_were_made": "A learned potential (a NEP) cooled 6 melts of about 100 atoms (starting temperature 1200 K) at 0.7 K/ps, under 0.3 GPa, and another, PET-MAD, annealed them. VASP, in r²SCAN+rVV10 without spin, then relaxed each glass's atoms and volume at 0 K. The melts were cooled under a load, which was chosen to bring six trial glasses near their measured densities. So fast a quench leaves more disorder than a real glass has, and the composition may really crystallise or unmix.", "cells": 6, "density": {"method": "The volume that VASP's r²SCAN+rVV10 gave after the learned potential's quench.", "known_error": "It was about 4% under the measured density in 32 chalcogenide glasses and films.", "g_per_cm3": 3.76}, "thermal_conductivity": {"method": "Calculated by the harmonic theory of Allen and Feldman, in r²SCAN+rVV10 without spin, by our plane-wave PAW DFT code. That relaxed each cell's atoms again at its volume, to 0.003 eV/Å, and found its force constants by perturbation theory, at 300 eV and Γ. They were interpolated to 4×4×4 wavevectors, with the long-ranged forces of the Born charges. A mode's diffusivity sums its couplings to the others by the heat flux, and we gave that sum's delta function a Gaussian's standard deviation of 0.48 to 0.51 meV, which is four spacings of the lower half of the modes. The modes have Bose–Einstein statistics, and the structure is frozen at every temperature. Anharmonicity, the long free paths of sound waves, any electrons' heat and a film's interfaces are left out.", "known_error": "It usually reads low, and it failed its check on changes. For about 35 chalcogenide glasses and films at room temperature, it gave a median of about 0.75 of the measured value, and 0.6 to 1.15 for eight in ten. Most bulk selenides read about 0.7, as did Ge₂Sb₂Te₅, the best-measured film, while one laboratory's films and two Te-rich glasses mostly read high. It followed the changes among bulk Ge–Ga–Se glasses, but among like tellurides it did worse than assuming none. Other temperatures are unchecked, and many such glasses soften or crystallise below 600 K.", "numerical_tests": "In tests on about ten chalcogenide cells, another k-point moved the value at 300 K by up to 4%, and the recommended 500 eV by about 1% at most. Leaving out the Born charges' forces lowered it by 2 to 6%. VASP's force constants, with our own sum, gave 7% more in one cell. Twice the atoms moved GeSe₂'s by −1 ± 3%.", "cautions": ["Some of these results are doubtful; see the notes after them."], "at_300_k_w_per_m_k": 0.154, "its_standard_error_over_the_cells": 0.003, "by_cell_at_300_k_w_per_m_k": {"1": 0.167, "2": 0.158, "3": 0.153, "4": 0.152, "5": 0.143, "6": 0.149}, "thermal_diffusivity_at_300_k_mm2_per_s": 0.123, "by_temperature_w_per_m_k": {"100 K": 0.131, "150 K": 0.142, "200 K": 0.148, "250 K": 0.152, "300 K": 0.154, "400 K": 0.156, "500 K": 0.157, "600 K": 0.158}, "notes_on_the_results": {"cautions": ["In cells 1 and 3, some interpolated modes away from Γ are imaginary, and are left out."]}}, "minimum_thermal_conductivity": {"method": "Cahill and Pohl's formula, for comparison, with the speeds of sound from Voigt's averages of VASP's r²SCAN+rVV10 elastic constants. For those a learned potential proposed how the ions follow a strain.", "known_error": "It reads high. For about 35 chalcogenides, the value at 300 K was a median 1.3 times the measured one, and 1.1 to 2.1 for eight in ten. Such cells' Young's moduli average about 14% under the measured ones, so the speeds are probably a little low.", "longitudinal_and_transverse_speeds_km_per_s": [2.33, 1.28], "at_300_k_w_per_m_k": 0.28, "at_high_temperature_w_per_m_k": 0.28}, "thermodynamics": {"method": "Our harmonic sums over the same r²SCAN+rVV10 modes of our DFT code, at constant volume.", "known_error": "They weren't checked against measurements. They leave out anharmonicity, expansion, the glass transition and the configurational entropy.", "heat_capacity_j_per_g_k": {"100 K": 0.218, "150 K": 0.271, "200 K": 0.302, "250 K": 0.321, "300 K": 0.332, "400 K": 0.345, "500 K": 0.352, "600 K": 0.356}, "vibrational_entropy_at_300_k_j_per_k_and_mole_of_atoms": 36.7, "zero_point_energy_mev_per_atom": 34.8}, "vibrations": {"method": "Our sums over the same harmonic r²SCAN+rVV10 modes and Allen–Feldman diffusivities of our DFT code, with the cells pooled. A participation ratio is 1 where all atoms share a mode's energy equally.", "known_error": "They weren't checked against measurements. In four cells of various glasses, VASP's wavenumbers agreed within about 5 cm⁻¹ (root mean square). So small a cell describes the lowest band poorly, and overstates a localised mode's participation ratio.", "columns": ["per cent of the modes", "their mean diffusivity in mm²/s", "per cent of the conductivity at 300 K", "their mean participation ratio at Γ", "per cent of the infrared intensity at Γ, by the Born charges of every cell"], "by_wavenumber_per_cm": {"0 to 50": [14.3, 0.314, 40.0, 0.3, 1.3], "50 to 100": [20.1, 0.179, 31.8, 0.37, 4.0], "100 to 150": [16.1, 0.098, 13.7, 0.31, 6.2], "150 to 200": [14.0, 0.05, 5.9, 0.2, 8.5], "200 to 250": [3.1, 0.013, 0.3, 0.08, 3.3], "250 to 300": [3.2, 0.025, 0.6, 0.05, 12.9], "300 to 350": [10.5, 0.032, 2.4, 0.1, 21.5], "350 to 400": [11.6, 0.05, 4.0, 0.16, 31.2], "400 to 450": [7.0, 0.029, 1.3, 0.12, 10.7], "450 to 500": [0.2, 0.004, 0.0, 0.02, 0.4]}}, "dielectric_response": {"method": "Perturbation theory in r²SCAN+rVV10 by our DFT code, on one shifted k-point, with the ions' part from the harmonic modes at Γ. One soft mode can dominate that part in a cell, so these are medians over every cell.", "known_error": "These weren't checked against measurements, and defect levels in a quenched cell's gap can inflate them. In 99 chalcogenide cells the electronic constant was a median 6% above that of a method in VASP, and the static one 9%. In cells 1, 2, 3, 4 and 5, the program warned that the k-points may be too few for this response.", "electronic_dielectric_constant": 6.88, "static_dielectric_constant": 11.8, "mean_born_charges_e": {"Ge": 2.73, "S": -1.52, "Sb": 2.64, "Te": 0.13}}, "run_times": ["r²SCAN+rVV10 relaxation, perturbation theory with a field and Allen–Feldman sums in our DFT code, 6 runs (98 to 102 atoms): 687 to 845 s each on 16 vCPUs (AMD EPYC)."]}